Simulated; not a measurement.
{"material": "amorphous In₅₅Ga₃₇W₈ oxide", "family": "amorphous oxide semiconductors", "design": {"base": "In", "second": "W", "second_percent": 8, "third": "Ga", "third_percent": 37, "fourth": null, "fourth_percent": 0}, "nominal_atomic_percent": {"Ga": 14.12, "In": 20.99, "O": 61.83, "W": 3.05}, "method": "One cell of this glass, which learned potentials quenched from the melt and DFT then relaxed. One cell's values scatter about the glass's. Springs kept the hot anions from pairing. So fast a quench leaves more disorder than a real glass has, and the composition may really crystallise or unmix. VASP then calculated the cells in r²SCAN+rVV10 at one k-point, without spin. A cell counts as relaxed if no force is over 0.15 eV/Å. A learned potential proposes how the ions follow a strain or a field, and directions in which it slides are pinned. That can leave one cell's modulus a fifth too high. The moduli are Voigt's averages, an upper bound. Neighbours are counted within 1.32 times the cation's usual distance to its three nearest anions, and their means are over the cations. The mean bond length averages each kind of bond's median. The formation energy is from the elements' crystals and molecules, whose runs had their own cutoff and k-meshes, with no correction. The electrons' responses are plain r²SCAN's. ε∞ is from our DFT code, by perturbation theory on a 3×3×3 mesh, with the cells as VASP had relaxed them. The ions' part of κ is VASP's, with Born charges from a finite field at one k-point. The spectrum is VASP's, of independent electrons on a 3×3×3 mesh, with the empty bands raised by HSE06's shift. Tauc's line is fitted where α is 30,000 to 200,000 per cm, and no gap is given where it ends well below the cells' lowest transitions. The index is at 633 nm, from our DFT code's ε∞, with that spectrum's dispersion.", "check_against_measurements": {"summary": "Against measurements on dense films and bulk glasses of oxides and oxynitrides, this method's mean error, and its root-mean-square error in a change, were: density 1% low and 5% (45 cases); Young's modulus 18% low and 21% (29 cases); index 1% high and 3% (34 cases); dielectric constant κ 3% low and 37% (76 cases); Tauc gap 13% low and 23% (31 cases, and 1 with no value). Over amorphous materials of all sorts, they were 1% high and 2% for 50 bond lengths, and 1% high and 13% for 53 coordination numbers. No formation energy or thermal conductivity was compared. Those cases had ε∞ from VASP's finite field at one k-point, so the index and κ with our DFT code's ε∞ haven't been compared with measurements.", "properties": {"density": {"bar": "met", "least_change_taken_as_resolved": "12%"}, "Young's modulus": {"bar": "missed, with an error in a change of 21% (23% among films), against a bar of 11% and 64% for predicting no change", "least_change_taken_as_resolved": "26%"}, "refractive index": {"bar": "missed, with an error in a change of 4.1% among films, against a bar of 3.5% and 19% for predicting no change", "least_change_taken_as_resolved": "7%"}, "dielectric constant κ": {"bar": "missed, with an error in a change of 37% (45% among films), against a bar of 15% and 90% for predicting no change", "least_change_taken_as_resolved": "57%"}, "mean bond length": {"bar": "missed, with an error in a change of 2.7% among films, against a bar of 2% and 22% for predicting no change", "least_change_taken_as_resolved": "4%"}, "mean coordination number": {"bar": "missed, with an error in a change of 13% (15% among films), against a bar of 10% and 69% for predicting no change", "least_change_taken_as_resolved": "17%"}}}, "atoms_in_the_cell": {"Ga": 14, "In": 20, "O": 60, "W": 3}, "density_g_per_cm3": 6.489, "youngs_modulus_gpa": 100.24, "mean_coordination": 5.189, "mean_bond_length_angstrom": 2.05, "formation_energy_ev_per_atom": -1.918, "static_dielectric_constant": 15.855, "refractive_index": 2.091, "bulk_modulus_gpa": 81.108, "shear_modulus_gpa": 38.732, "electronic_dielectric_constant": 4.179, "hse06_gap_between_levels_at_gamma_ev": 3.094, "failures": [], "structure_from_the_learned_potential": {"cubic_cell_side_angstrom": 10.806, "positions_angstrom": {"Ga": [[10.006, 1.01, 2.94], [8.02, 5.414, 9.977], [8.748, 3.65, 7.305], [0.795, 3.849, 7.022], [2.682, 10.576, 6.292], [2.17, 6.702, 2.453], [3.153, 5.08, 5.667], [2.058, 8.489, 10.331], [8.324, 3.096, 0.887], [2.141, 2.076, 4.421], [5.184, 5.686, 2.057], [2.624, 3.63, 1.649], [1.284, 9.704, 3.856], [10.164, 7.318, 3.405]], "In": [[3.697, 2.683, 7.593], [9.507, 8.455, 8.59], [10.8, 6.009, 0.319], [7.635, 9.63, 4.083], [4.151, 8.394, 4.203], [1.548, 7.386, 6.68], [2.981, 5.775, 9.221], [8.853, 6.647, 5.917], [5.983, 5.119, 7.387], [10.759, 4.071, 3.951], [6.723, 0.529, 1.506], [5.491, 0.751, 5.244], [3.056, 0.668, 1.626], [5.479, 3.117, 10.443], [4.46, 10.804, 9.562], [8.543, 0.778, 9.186], [0.514, 3.121, 9.973], [9.945, 0.961, 6.153], [0.976, 0.124, 9.109], [9.654, 9.264, 0.911]], "O": [[4.839, 1.227, 0.627], [3.595, 1.445, 5.775], [2.756, 10.163, 10.709], [9.34, 6.664, 9.816], [1.111, 7.878, 3.382], [2.748, 10.771, 8.116], [2.238, 7.654, 8.681], [8.411, 9.644, 9.928], [2.049, 5.304, 7.252], [5.469, 9.245, 8.465], [1.2, 0.674, 5.217], [9.71, 4.141, 0.28], [6.138, 8.15, 4.878], [6.741, 6.85, 9.458], [5.786, 9.638, 0.181], [6.432, 2.697, 2.542], [1.667, 9.153, 5.644], [7.321, 1.876, 10.552], [5.929, 5.136, 3.664], [10.205, 10.432, 7.744], [8.739, 1.584, 1.798], [0.514, 2.279, 3.208], [1.681, 2.57, 8.079], [4.556, 4.096, 6.225], [5.112, 1.763, 8.719], [10.27, 4.171, 8.28], [10.407, 1.283, 10.074], [2.961, 6.776, 5.136], [1.526, 4.947, 2.474], [6.649, 2.531, 5.251], [8.66, 3.957, 3.368], [6.875, 10.291, 6.211], [1.702, 7.212, 0.747], [3.235, 2.347, 2.976], [2.076, 2.283, 0.512], [1.863, 3.768, 5.222], [6.258, 7.07, 1.329], [9.036, 0.459, 4.415], [10.376, 7.255, 7.167], [0.168, 10.301, 2.446], [3.954, 6.974, 2.635], [10.374, 5.924, 4.598], [5.926, 10.744, 3.416], [3.013, 10.03, 3.228], [1.583, 4.84, 10.385], [7.047, 4.479, 0.512], [4.258, 4.422, 1.1], [7.712, 7.988, 7.219], [7.754, 4.874, 6.045], [9.036, 8.192, 4.525], [9.723, 7.24, 1.662], [4.341, 9.644, 5.948], [0.277, 9.115, 10.105], [4.14, 7.35, 10.404], [8.459, 1.825, 7.439], [5.18, 7.001, 7.048], [7.475, 4.308, 8.592], [8.01, 9.744, 2.013], [10.193, 3.156, 5.897], [4.529, 4.429, 8.94]], "W": [[6.041, 8.634, 6.822], [5.809, 7.871, 10.607], [6.977, 3.658, 3.894]]}}, "structure_relaxed_by_dft": {"cubic_cell_side_angstrom": 10.697, "positions_angstrom": {"Ga": [[9.88, 1.002, 2.915], [8.033, 5.299, 9.909], [8.583, 3.539, 7.217], [0.756, 3.829, 6.93], [2.675, 10.406, 6.226], [2.371, 6.614, 2.734], [3.163, 4.961, 5.533], [2.009, 8.383, 10.327], [8.153, 3.091, 0.989], [2.145, 2.022, 4.325], [5.343, 5.716, 1.825], [2.523, 3.707, 1.469], [1.247, 9.646, 3.856], [10.171, 7.245, 3.458]], "In": [[3.592, 2.689, 7.515], [9.443, 8.256, 8.562], [0.102, 5.911, 0.537], [7.661, 9.556, 4.116], [4.501, 8.748, 3.708], [1.568, 7.212, 6.596], [2.989, 5.778, 9.346], [8.781, 6.558, 5.877], [5.908, 5.127, 7.415], [10.647, 4.015, 3.905], [6.545, 0.549, 1.522], [5.498, 0.828, 5.305], [2.911, 0.775, 1.571], [5.414, 3.113, 10.28], [4.386, 0.008, 9.463], [8.329, 0.623, 9.151], [0.359, 3.064, 9.822], [9.867, 0.89, 6.172], [0.954, 0.103, 9.103], [9.476, 9.059, 0.989]], "O": [[4.699, 1.332, 0.602], [3.543, 1.412, 5.7], [2.647, 10.098, 10.61], [9.346, 6.578, 9.863], [1.143, 7.907, 3.194], [2.709, 10.639, 8.041], [2.189, 7.582, 8.645], [8.062, 9.276, 9.844], [2.117, 5.22, 7.192], [5.506, 9.164, 8.374], [1.162, 0.612, 5.134], [9.501, 4.118, 0.265], [6.204, 8.045, 4.757], [6.759, 6.664, 9.183], [5.648, 9.666, 0.221], [6.308, 2.655, 2.624], [1.62, 8.994, 5.635], [7.198, 1.86, 10.477], [5.862, 5.158, 3.563], [10.064, 10.221, 7.758], [8.546, 1.56, 1.854], [0.515, 2.244, 3.118], [1.564, 2.474, 7.981], [4.584, 4.029, 6.139], [5.064, 1.725, 8.542], [10.099, 4.158, 8.181], [10.174, 1.198, 10.016], [2.763, 6.496, 4.723], [1.418, 4.962, 2.424], [6.682, 2.529, 5.285], [8.55, 3.999, 3.274], [6.841, 10.198, 6.148], [1.932, 7.006, 0.786], [3.185, 2.48, 2.877], [1.928, 2.252, 0.443], [1.817, 3.655, 5.203], [6.461, 7.133, 1.138], [8.936, 0.507, 4.422], [10.3, 7.063, 7.158], [0.101, 10.18, 2.414], [4.149, 7.095, 2.461], [10.369, 5.852, 4.655], [5.747, 10.554, 3.436], [2.941, 10.113, 3.18], [1.559, 4.68, 10.336], [6.875, 4.505, 0.601], [4.162, 4.54, 0.964], [7.609, 7.883, 7.086], [7.621, 4.829, 5.983], [9.114, 8.187, 4.594], [9.566, 7.075, 1.769], [4.332, 9.499, 5.81], [0.198, 8.984, 10.123], [4.358, 7.367, 10.161], [8.368, 1.712, 7.429], [4.986, 6.926, 6.881], [7.355, 4.145, 8.576], [7.848, 9.645, 2.037], [10.021, 3.088, 5.828], [4.427, 4.378, 8.841]], "W": [[5.934, 8.501, 6.673], [6.022, 7.953, 10.3], [6.89, 3.698, 3.919]]}}, "run_times": ["r²SCAN response to a field in our DFT code, 4 runs (97 to 102 atoms): 29 to 36 s each on one H100."]}